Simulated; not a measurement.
{"formula": "FeCu5Ga2", "space_group": "P4/mmm", "property": "relaxed structure and formation energy", "method": {"name": "r²SCAN", "program": "dft", "known_error": "On magnetic metals in our tests, it missed measured formation enthalpies by 0.08 eV per atom and volumes by 2% on average. Its competing phases and elements may have used any of our builds. Put on one zero, their energies agreed within 0.13 meV per atom in nine of ten, but about one magnetic run in fifty ended in another state."}, "notes": ["The hull is built from a list of measured and predicted phases of these elements, in the same method. Most of those were relaxed by a learned potential and then loosely by DFT, which in a few left the potential's cell as it was.", "In our tests the cohesive energies of 22 transition metals missed by 0.4 eV per atom on average, and a compound carries its elements' errors in proportion.", "The states at the Fermi level are averaged over about 0.1 eV.", "A label such as Cu1 counts that element's sites, in the structure's order.", "The formation energy is relative to ferromagnetic bcc Fe, fcc Cu and α-Ga.", "Our list of phases has no other structure of this formula, so none was compared.", "r²SCAN puts the magnetic metals Cr, Fe and Co too low in energy beside many of their compounds, so one that has been made can seem unstable, most of all where that element is among its competing phases. In our tests, the formation energies of CoSb, Co₂P, Zr₂Co, HfCo₂, FeGe, FeSi and Cr₃Si lay about 0.1 to 0.2 eV per atom above measured ones, but those of Pt's alloys with Cr or Fe (CrPt₃, FePt, FePt₃ and Fe₃Pt) lay about as far below.", "r²SCAN can give a metal moments that are too large, or that the real one lacks, and can choose the wrong order."], "caution": "Some of these results are doubtful; see the notes after them.", "structure": {"cell": {"a": 3.721, "c": 7.065}, "sites": [["Fe", "1a", 0, 0, 0], ["Cu", "1d", 0.5, 0.5, 0.5], ["Cu", "4i", 0, 0.5, 0.2523], ["Ga", "1b", 0, 0, 0.5], ["Ga", "1c", 0.5, 0.5, 0]], "relaxed_in": "r²SCAN", "before_relaxation": {"source": "a calculated one from the Open Quantum Materials Database", "space_group": "P4/mmm", "cell": {"a": 4.074, "c": 6.035}, "sites": [["Fe", "1a", 0, 0, 0], ["Cu", "1d", 0.5, 0.5, 0.5], ["Cu", "4i", 0, 0.5, 0.2503], ["Ga", "1b", 0, 0, 0.5], ["Ga", "1c", 0.5, 0.5, 0]]}}, "values": {"formation_energy_eV_per_atom": -0.042, "energy_above_hull_meV_per_atom": 66, "cohesive_energy_eV_per_atom": 3.77, "band_gap_eV": 0.0, "states_at_fermi_level_per_eV_per_atom": 0.37, "unenhanced_sommerfeld_coefficient_mJ_per_K2_per_mol_of_atoms": 0.87, "density_g_per_cm3": 8.71, "volume_Å3_per_atom": 12.23, "magnetic_order": "ferromagnetic", "kind_of_order_is_decided_in_this_method": true, "net_moment_μB_per_formula_unit": 2.59, "dimensions_of_bonding": 3, "is_polar": false, "nearest_neighbours_Å": {"Cu–Cu": 2.55, "Cu–Ga": 2.55, "Fe–Cu": 2.58}, "neighbours": {"Fe": "8 Cu at 2.58 Å and 4 Ga at 2.63 Å [cuboctahedron]", "Cu1": "8 Cu at 2.55 Å and 4 Ga at 2.63 Å [cuboctahedron]", "Cu2": "6 Cu (2 at 2.55 and 4 at 2.63 Å), 4 Ga (2 at 2.55 and 2 at 2.58 Å) and 2 Fe at 2.58 Å [cuboctahedron]", "Ga1": "12 Cu (8 at 2.55 and 4 at 2.63 Å) [cuboctahedron]", "Ga2": "8 Cu at 2.58 Å and 4 Fe at 2.63 Å [cuboctahedron]"}, "shortest_distances_of_other_pairs_Å": {"Fe–Fe": 3.72, "Ga–Ga": 3.72}, "lowest_mixture_of_other_formulas": [{"formula": "Cu3Ga", "space_group": "P6_3/mmc", "share_of_atoms": 0.833, "formation_energy_eV_per_atom": -0.105, "structure_is_from": "the Materials Project"}, {"formula": "Fe3Ga", "space_group": "Pm-3m", "share_of_atoms": 0.167, "formation_energy_eV_per_atom": -0.126, "structure_is_from": "the Materials Project"}], "energy_above_that_mixture_meV_per_atom": 66}, "notes_on_the_results": {"notes": ["DFT reaches this structure both by itself and after a learned potential has taken the relaxation's first steps. No distortion of lower symmetry was looked for, except any that an order of spins or orbitals brings, so the crystal may be unstable against one.", "The crystal's relaxation moved far from the starting structure."]}, "run_times": {"relaxation_and_ground_state": ["The learned potential PET-OMat, first guess at the structure, which DFT may not use (8 atoms): 10 s on 4 vCPUs (AMD EPYC).", "r²SCAN single point, 13 runs: from 9 s (8 atoms, 432 k-points, light settings) to 47 s (8 atoms, 1,024 k-points, spin-polarised) on 4 vCPUs (Intel Xeon), summing to 5.3 min.", "r²SCAN single point, 6 runs (spin-polarised): from 11 s (16 atoms, 256 k-points, light settings) to 29 s (32 atoms, 128 k-points, light settings) on 16 vCPUs (AMD EPYC), summing to 95 s.", "r²SCAN relaxation, 5 runs (8 atoms, spin-polarised): from 6 s (384 k-points, 2 steps) to 41 s (384 k-points, 11 steps) on 16 vCPUs, summing to 97 s.", "r²SCAN relaxation (8 atoms, 150 k-points, spin-polarised, 4 steps): 20 s on 4 vCPUs (Intel Xeon).", "r²SCAN single point (16 atoms, 512 k-points, spin-polarised): 59 s on 16 vCPUs (AMD EPYC).", "r²SCAN single point (16 atoms, 245 k-points, spin-polarised, light settings): 36 s on 4 vCPUs (Intel Xeon).", "r²SCAN single point with band energies (8 atoms, 1,024 k-points, bands at 214 k-points, spin-polarised): 22 s on 16 vCPUs (AMD EPYC).", "Together these used 98 vCPU-minutes."]}}